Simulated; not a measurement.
{"material": "amorphous Ti₀.₇Sc₀.₃O₁.₈₅ on In₂AsP", "family": "amorphous insulators on silicon, germanium and other cubic channels", "design": {"channel": "In2AsP", "host": "Ti", "guest": "Sc", "share": 0.3, "nitrogen": 0}, "what": "one cell of amorphous Ti₀.₇Sc₀.₃O₁.₈₅", "formula": "Sc12Ti28O74", "method": "Quenched from the melt with the learned potential PET-MAD, which also gave the vibrations, and relaxed with its cell in r²SCAN (our DFT code). The gap with vibrations is from one snapshot, so its difference from the gap at rest is noisy. A gap is at Γ. It passes over one filled level for every 20 anions, and up to as many empty ones that are spread over fewer than ten atoms. The number of empty levels that are passed over is 0 in r²SCAN, 0 in HSE06, and in dielectric-dependent PBE0 0 at rest and 1 in the snapshot. So those four gaps may not all end on the same level. With no empty level passed over in each, and the same filled ones, the gaps would be 3.48, 4.71, 5.22 and 5.08 eV. Our DFT code is version 0.2.0, and VASP is version 6.6.1, in our patched build r10. PET-MAD gives forces in two ways, as the gradient of its energy and by a quicker direct prediction, which needn't agree with it. This cell was quenched with the gradient, and the glasses in the method's own check against measurements with the direct forces. The optical permittivity is from r²SCAN in VASP.", "check_against_measurements": {"summary": "This method failed its check, against internal photoemission from one group on 12 channels and photoemission from seven groups on silicon. Between channels, a change in the insulator's conduction edge over the channel's valence edge was 0.68 eV off (root mean square), where 0.5 was allowed and predicting no change gives 0.70. A change of insulator was 0.69 eV off for electrons, against 0.64, and 0.87 for holes, against 0.92. Without silica, both were about twice as far off as predicting no change. Against internal photoemission, the conduction edges of insulators other than silica lay 0.5 eV too low on silicon, on average, and 0.5 eV too high on germanium. Barriers for holes were 0.7 eV too high on average, and Al₂O₃'s and HfO₂'s on silicon 0.9 to 2.3 eV too high. Nine of the alloy channels weren't compared, SiGe among them. The channel's gap, which the barrier for electrons subtracts, is unchecked, as are the density, the permittivity and the bonds.", "properties": {}}, "caveats": ["By our own rule, a cell is partly crystallised if its cations' strongest Bragg peak is over half a perfect crystal's. Glassy ones have 0.15 to 0.4 of it, and some lie between.", "The hybrid's gaps of these glasses can miss those of real films by about 2 eV either way. Silica's is 9.9 eV against a measured 8.9 (Afanas'ev and Stesmans, 2000)."], "quench_ps": 14.1, "partly_crystallised": false, "density_g_cm3": 3.453, "optical_permittivity_zz": 4.472, "gap_ev": {"r2scan": 3.478, "hse06": 4.705, "dielectric_dependent_pbe0": 5.215, "dielectric_dependent_pbe0_with_vibrations": 5.146}, "cations": {"Sc": {"anions_around": 5.833, "median_bond_angstrom": 2.109}, "Ti": {"anions_around": 5.179, "median_bond_angstrom": 1.896}}, "largest_force_left_ev_angstrom": 0.059, "structure_from_learned_potential": {"lattice_angstrom": [[11.394, 0.0, 0.0], [0.0, 11.394, 0.0], [0.0, 0.0, 11.394]], "sites_fractional": [["O", 0.9112, 0.9418, 0.0394], ["Sc", 0.0541, 0.2289, 0.9249], ["O", 0.7747, 0.535, 0.1537], ["O", 0.156, 0.9458, 0.4405], ["Ti", 0.5082, 0.4096, 0.3836], ["O", 0.795, 0.6796, 0.4075], ["Ti", 0.3929, 0.1236, 0.6829], ["O", 0.7555, 0.3411, 0.612], ["Ti", 0.9834, 0.5999, 0.7396], ["O", 0.883, 0.2934, 0.3556], ["O", 0.3709, 0.8719, 0.3875], ["Ti", 0.8352, 0.6898, 0.2459], ["O", 0.9783, 0.4867, 0.8486], ["Ti", 0.3061, 0.0228, 0.4294], ["O", 0.6457, 0.981, 0.1696], ["O", 0.3136, 0.2274, 0.1206], ["Ti", 0.6922, 0.7718, 0.4953], ["Ti", 0.0869, 0.9809, 0.0142], ["O", 0.0929, 0.5477, 0.0654], ["Ti", 0.5661, 0.0157, 0.0298], ["O", 0.6452, 0.901, 0.4091], ["O", 0.2968, 0.6334, 0.4075], ["O", 0.2919, 0.1053, 0.5621], ["O", 0.9332, 0.5132, 0.6182], ["O", 0.1172, 0.7373, 0.2209], ["Ti", 0.1465, 0.7024, 0.0788], ["O", 0.8152, 0.1924, 0.1466], ["O", 0.665, 0.3511, 0.3642], ["Ti", 0.2206, 0.3674, 0.7684], ["O", 0.1536, 0.9569, 0.1673], ["O", 0.3753, 0.6137, 0.6189], ["Ti", 0.4425, 0.8818, 0.7867], ["O", 0.4246, 0.9929, 0.1419], ["O", 0.7242, 0.6687, 0.6327], ["O", 0.4985, 0.5303, 0.2869], ["O", 0.5464, 0.4861, 0.7816], ["O", 0.3339, 0.7651, 0.8185], ["Sc", 0.9134, 0.5026, 0.0176], ["Ti", 0.9797, 0.2045, 0.2217], ["O", 0.2306, 0.0417, 0.9841], ["O", 0.3347, 0.3752, 0.4219], ["Ti", 0.7674, 0.2686, 0.4646], ["Ti", 0.9364, 0.0276, 0.7438], ["O", 0.1095, 0.4935, 0.422], ["Sc", 0.8204, 0.9995, 0.1778], ["Sc", 0.519, 0.919, 0.2831], ["Ti", 0.5976, 0.4494, 0.9278], ["O", 0.6516, 0.3064, 0.859], ["O", 0.8852, 0.164, 0.6899], ["O", 0.7132, 0.0762, 0.9672], ["O", 0.5069, 0.1627, 0.0066], ["Sc", 0.7755, 0.3691, 0.2169], ["O", 0.8811, 0.2828, 0.913], ["O", 0.9495, 0.5753, 0.2872], ["Ti", 0.2672, 0.6492, 0.7351], ["Sc", 0.0545, 0.887, 0.3048], ["O", 0.7208, 0.8885, 0.6133], ["O", 0.8931, 0.6852, 0.0493], ["O", 0.4702, 0.7632, 0.2112], ["Sc", 0.9043, 0.3367, 0.7278], ["Sc", 0.0793, 0.4614, 0.2404], ["O", 0.0303, 0.9413, 0.6482], ["Ti", 0.8911, 0.8134, 0.9423], ["Ti", 0.1182, 0.8417, 0.5676], ["O", 0.7209, 0.1223, 0.4738], ["O", 0.6965, 0.7387, 0.1777], ["O", 0.4904, 0.957, 0.6355], ["O", 0.3575, 0.0221, 0.7957], ["O", 0.5448, 0.172, 0.6284], ["O", 0.2607, 0.5283, 0.8438], ["O", 0.7415, 0.5213, 0.9339], ["O", 0.1949, 0.3321, 0.9322], ["Ti", 0.4763, 0.2845, 0.1001], ["Sc", 0.9625, 0.5975, 0.4594], ["O", 0.0481, 0.1481, 0.084], ["O", 0.2778, 0.8135, 0.5943], ["O", 0.8362, 0.9203, 0.8103], ["O", 0.8875, 0.7126, 0.7941], ["O", 0.5383, 0.4437, 0.5428], ["Ti", 0.5931, 0.0267, 0.5254], ["O", 0.9589, 0.0591, 0.282], ["Sc", 0.2629, 0.4678, 0.0164], ["Sc", 0.5898, 0.3324, 0.6826], ["O", 0.2568, 0.435, 0.1987], ["Ti", 0.7042, 0.6574, 0.0419], ["O", 0.0331, 0.0602, 0.8686], ["Ti", 0.2842, 0.0617, 0.1338], ["O", 0.5409, 0.7103, 0.495], ["O", 0.7269, 0.7785, 0.9323], ["O", 0.8896, 0.8413, 0.2548], ["O", 0.5662, 0.7605, 0.7526], ["Ti", 0.727, 0.7905, 0.7458], ["O", 0.2011, 0.4731, 0.64], ["O", 0.3494, 0.2774, 0.7332], ["Ti", 0.447, 0.6274, 0.1604], ["O", 0.5223, 0.9119, 0.9221], ["O", 0.1151, 0.2832, 0.284], ["O", 0.4386, 0.4096, 0.0086], ["O", 0.0785, 0.2916, 0.7471], ["Ti", 0.2813, 0.293, 0.2748], ["O", 0.9507, 0.3758, 0.1418], ["O", 0.0286, 0.7592, 0.4643], ["Sc", 0.5533, 0.6038, 0.6472], ["O", 0.0805, 0.8152, 0.969], ["O", 0.2745, 0.116, 0.3051], ["Ti", 0.2509, 0.498, 0.4898], ["O", 0.1123, 0.6933, 0.6921], ["O", 0.4628, 0.2926, 0.2649], ["O", 0.3025, 0.6445, 0.0773], ["Ti", 0.7428, 0.2265, 0.9834], ["O", 0.4833, 0.0559, 0.4139], ["O", 0.5519, 0.6, 0.033], ["Ti", 0.3761, 0.743, 0.485], ["O", 0.6468, 0.3356, 0.0829]]}, "structure_after_r2scan": {"lattice_angstrom": [[11.539, 0.059, 0.015], [0.059, 11.304, 0.194], [0.015, 0.194, 11.3]], "sites_fractional": [["O", 0.9117, 0.9499, 0.0369], ["Sc", 0.0515, 0.2397, 0.9241], ["O", 0.7703, 0.5365, 0.1536], ["O", 0.1578, 0.9363, 0.4376], ["Ti", 0.5069, 0.4019, 0.3862], ["O", 0.7944, 0.6766, 0.4068], ["Ti", 0.3905, 0.1243, 0.6841], ["O", 0.7492, 0.3425, 0.6141], ["Ti", 0.9815, 0.6017, 0.7429], ["O", 0.8795, 0.289, 0.3531], ["O", 0.3734, 0.8652, 0.3944], ["Ti", 0.8315, 0.6888, 0.2416], ["O", 0.9768, 0.4862, 0.8548], ["Ti", 0.3066, 0.0162, 0.4335], ["O", 0.6428, 0.9841, 0.1707], ["O", 0.3145, 0.2281, 0.1197], ["Ti", 0.6949, 0.7727, 0.4927], ["Ti", 0.0875, 0.9855, 0.012], ["O", 0.0926, 0.5536, 0.0648], ["Ti", 0.5653, 0.0162, 0.0291], ["O", 0.6478, 0.904, 0.4049], ["O", 0.3064, 0.6214, 0.419], ["O", 0.2882, 0.0965, 0.5659], ["O", 0.9348, 0.512, 0.6211], ["O", 0.1184, 0.7341, 0.2255], ["Ti", 0.1499, 0.7059, 0.0816], ["O", 0.8139, 0.1908, 0.1433], ["O", 0.6646, 0.3482, 0.367], ["Ti", 0.224, 0.3719, 0.7685], ["O", 0.1526, 0.9564, 0.1656], ["O", 0.3966, 0.6323, 0.6417], ["Ti", 0.4488, 0.8786, 0.7938], ["O", 0.4221, 0.992, 0.1424], ["O", 0.7328, 0.6734, 0.6354], ["O", 0.4952, 0.5237, 0.2845], ["O", 0.5469, 0.4831, 0.7839], ["O", 0.331, 0.7734, 0.8276], ["Sc", 0.9121, 0.515, 0.0208], ["Ti", 0.9786, 0.2028, 0.2211], ["O", 0.2296, 0.0468, 0.9818], ["O", 0.3334, 0.3598, 0.4208], ["Ti", 0.7689, 0.2643, 0.4699], ["Ti", 0.9464, 0.0382, 0.7344], ["O", 0.1006, 0.4865, 0.4182], ["Sc", 0.8172, 0.9997, 0.1778], ["Sc", 0.517, 0.9165, 0.2847], ["Ti", 0.5995, 0.4516, 0.9327], ["O", 0.6499, 0.3063, 0.8614], ["O", 0.9016, 0.1724, 0.6585], ["O", 0.7098, 0.0739, 0.9636], ["O", 0.5045, 0.164, 0.0041], ["Sc", 0.7711, 0.3659, 0.2154], ["O", 0.8768, 0.2719, 0.8961], ["O", 0.9456, 0.573, 0.2823], ["Ti", 0.2718, 0.6618, 0.7374], ["Sc", 0.0516, 0.8847, 0.3042], ["O", 0.7127, 0.8948, 0.6105], ["O", 0.8878, 0.693, 0.0515], ["O", 0.4684, 0.7613, 0.2131], ["Sc", 0.9049, 0.3391, 0.7175], ["Sc", 0.0747, 0.4576, 0.2374], ["O", 0.0372, 0.9425, 0.6484], ["Ti", 0.8916, 0.8249, 0.94], ["Ti", 0.1148, 0.8352, 0.5675], ["O", 0.7142, 0.1212, 0.4781], ["O", 0.6921, 0.7407, 0.1759], ["O", 0.4853, 0.9471, 0.6357], ["O", 0.3723, 0.0249, 0.8061], ["O", 0.5413, 0.1666, 0.6325], ["O", 0.2596, 0.5318, 0.8423], ["O", 0.7399, 0.5282, 0.9336], ["O", 0.196, 0.3347, 0.9328], ["Ti", 0.4777, 0.2831, 0.1016], ["Sc", 0.9578, 0.5946, 0.4564], ["O", 0.0466, 0.1501, 0.0819], ["O", 0.2709, 0.8012, 0.5955], ["O", 0.8438, 0.9307, 0.801], ["O", 0.8893, 0.7173, 0.7961], ["O", 0.5322, 0.4409, 0.5435], ["Ti", 0.5894, 0.0214, 0.5286], ["O", 0.9565, 0.0544, 0.2818], ["Sc", 0.2632, 0.4693, 0.0166], ["Sc", 0.5853, 0.3284, 0.6866], ["O", 0.2508, 0.4334, 0.2012], ["Ti", 0.7007, 0.6639, 0.0387], ["O", 0.0358, 0.0712, 0.8628], ["Ti", 0.2833, 0.0613, 0.132], ["O", 0.5488, 0.7078, 0.4934], ["O", 0.731, 0.7914, 0.93], ["O", 0.8877, 0.8396, 0.252], ["O", 0.575, 0.7596, 0.7594], ["Ti", 0.7314, 0.7964, 0.7454], ["O", 0.218, 0.48, 0.6329], ["O", 0.3497, 0.2776, 0.7327], ["Ti", 0.4473, 0.6274, 0.1582], ["O", 0.5247, 0.9026, 0.9324], ["O", 0.112, 0.2778, 0.2815], ["O", 0.4388, 0.4155, 0.0133], ["O", 0.0828, 0.3034, 0.7446], ["Ti", 0.2801, 0.2863, 0.2742], ["O", 0.9471, 0.3757, 0.136], ["O", 0.0219, 0.7567, 0.4662], ["Sc", 0.5659, 0.6043, 0.6524], ["O", 0.0793, 0.8204, 0.9708], ["O", 0.2721, 0.1102, 0.3052], ["Ti", 0.2435, 0.4834, 0.478], ["O", 0.1103, 0.6915, 0.6989], ["O", 0.4623, 0.2862, 0.2654], ["O", 0.3028, 0.6441, 0.078], ["Ti", 0.7441, 0.2237, 0.979], ["O", 0.4795, 0.0517, 0.4145], ["O", 0.5518, 0.6064, 0.0296], ["Ti", 0.3819, 0.7336, 0.4943], ["O", 0.6455, 0.3356, 0.0811]]}, "run_times": ["r²SCAN and HSE06 on the channel's crystal in our DFT code (8 atoms): 118 s on 16 vCPUs (AMD EPYC).", "melt and quench of the insulator on the channel with PET-MAD, 10 runs (251 atoms): 640 to 1,370 s each on 16 vCPUs (AMD EPYC, Intel Xeon).", "r²SCAN relaxation of the stack in our DFT code, 10 runs (251 atoms): 369 to 753 s each on 16 vCPUs (AMD EPYC, Intel Xeon).", "melt, quench and vibrations of the glass with PET-MAD, on its energy's gradient, 6 runs (114 atoms): 3,923 to 4,163 s each on 4 vCPUs (AMD EPYC).", "r²SCAN relaxation of the glass in our DFT code, 6 runs (114 atoms): 209 to 2,158 s each on 16 vCPUs (AMD EPYC, Intel Xeon).", "levels of the glass in our DFT code, once with HSE06 and twice with dielectric-dependent PBE0, 6 runs (114 atoms): 312 to 737 s each on 16 vCPUs (AMD EPYC, Intel Xeon)."]}